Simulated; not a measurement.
{"formula": "SrZrBi", "space_group": "P4/nmm", "property": "plasma frequency and Fermi velocity", "method": {"name": "r²SCAN+rVV10", "program": "The DFT code and BoltzTraP2 26.3.1", "known_error": "In our tests on 28 metals, its plasma frequencies missed the measured ones by 13% in the median and were mostly too high, most of all in the magnets Fe and FeSn, at 1.7 and 2.6 times the measured."}, "notes": ["BoltzTraP2 interpolated the bands from 451 irreducible k-points. The sums over the Fermi surface are at 300 K, without spin–orbit coupling. The plasma frequency is Drude's, unscreened. All electrons are taken to have one mean free path λ, which isn't calculated. Correlations that make electrons heavier are left out.", "These are the figures of the magnetic order that is given, and can change much with that order."], "caution": "The crystal's structure or ground state is in some doubt; see the notes after the results.", "values": {"plasma_frequency_eV": 1.97, "rms_fermi_velocity_1e5_m_per_s": 3.58, "resistivity_times_mean_free_path_1e-16_ohm_m2": 49.7, "lowest_plasma_frequency_eV": 0.44, "highest_plasma_frequency_eV": 2.4, "resistivity_times_mean_free_path_along_best_axis_1e-16_ohm_m2": 33.9, "resistivity_times_mean_free_path_along_worst_axis_1e-16_ohm_m2": 726}, "structure": {"origin_choice": 2, "cell": {"a": 4.527, "c": 8.867}, "sites": [["Sr", "2c", 0.25, 0.25, 0.3425], ["Zr", "2a", 0.75, 0.25, 0], ["Bi", "2c", 0.25, 0.25, 0.7547]], "relaxed_in": "r²SCAN+rVV10", "starting_structure": "a calculated one from the Alexandria database"}, "ground_state": {"method": "r²SCAN+rVV10", "program": "dft", "energy_above_hull_meV_per_atom": 86, "magnetic_order": "antiferromagnetic", "kind_of_order_is_decided_in_this_method": false}, "notes_on_the_results": {"notes": ["The plasma frequency is 2.40 eV in the ab plane and 0.44 along c, with a root mean square of 1.97. On their own k-mesh, these sums have 0.35 states per eV and atom at the Fermi level.", "The resistivity times λ is 33.9 × 10⁻¹⁶ Ω m² in the ab plane and 726 along c, with a harmonic mean of 49.7.", "The remaining notes are on the crystal's structure and ground state.", "The magnetic order is undecided, since the lowest states are too close to rank with confidence. Only some starts reach its moments, and DFT often gives such a metal moments that the real one lacks, so this one's may not be real."]}, "run_times": {"this_property": ["r²SCAN+rVV10 single point with band energies, 5 runs (12 atoms, 256 k-points, spin-polarised): from 38 s (bands at 72 k-points) to 81 s (bands at 320 k-points) on 16 vCPUs (AMD EPYC), summing to 5.3 min.", "BoltzTraP2, band interpolation and Boltzmann transport, 3 runs (12 atoms, 10 bands): from 3 s (72 irreducible k-points) to 4 s (451 irreducible k-points) on 4 vCPUs (AMD EPYC), summing to 10 s.", "Together these used 85 vCPU-minutes."]}}